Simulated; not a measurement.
{"formula": "C13H15ClN2O6", "space_group": "P2_1", "property": "electric field gradients and quadrupole couplings", "method": {"name": "r²SCAN+rVV10", "program": "dft", "known_error": "In our tests on 74 crystals, 83 quadrupole couplings of various elements lay typically 10% from the measured ones, and within 25% four times in five, though small ones can be far off."}, "notes": ["The gradients are for atoms at rest. Vzz is the tensor's principal value of largest size. A coupling is the size of eQVzz/h, for the isotope's tabulated quadrupole moment Q (Stone, IAEA, INDC(NDS)-0833, 2021). A site's number counts its element's sites in the structure's order.", "Our tests had no ²H, and no ¹⁴N in a molecule. Where water or a CH₃, NH₃ or NH₄ group turns, a measured coupling is an average, and can be far smaller.", "The remaining notes are on the crystal's structure and ground state.", "In a crystal of molecules, the gap in r²SCAN+rVV10 was typically 35 to 45% narrower than by G₀W₀ in our tests."], "caution": "Some of these results are doubtful; see the notes after them.", "structure": {"cell": {"a": 5.069, "b": 10.542, "c": 13.022, "beta": 92.07}, "sites": [["C", "2a", 0.0385, -0.0048, 0.0631], ["C", "2a", 0.0667, 0.9556, 0.9633], ["C", "2a", 0.0704, 0.4472, 0.2236], ["C", "2a", 0.098, 0.5004, 0.1175], ["C", "2a", 0.1687, 0, 0.7215], ["C", "2a", 0.1581, 0.5826, 0.9115], ["C", "2a", 0.2328, 0.9147, 0.6308], ["C", "2a", 0.2573, 0.3418, 0.6424], ["C", "2a", 0.3258, 0.2067, 0.6681], ["C", "2a", 0.2895, 0.5878, 0.0953], ["C", "2a", 0.3224, 0.6267, 0.994], ["C", "2a", 0.4014, 0.7077, 0.5924], ["C", "2a", 0.3022, 0.1953, 0.4022], ["H", "2a", 0.0585, 0.3523, 0.6087], ["H", "2a", 0.0655, 0.6609, 0.3179], ["H", "2a", 0.0494, 0.3445, 0.2177], ["H", "2a", 0.2185, 0.887, 0.9472], ["H", "2a", 0.3029, 0.6211, 0.6161], ["H", "2a", 0.2683, 0.3973, 0.7134], ["H", "2a", 0.2479, 0.4667, 0.2708], ["H", "2a", 0.2105, 0.2844, 0.4244], ["H", "2a", 0.3409, 0.9951, 0.7742], ["H", "2a", 0.3284, 0.6779, 0.8129], ["H", "2a", 0.4022, 0.3795, 0.5906], ["H", "2a", 0.3256, 0.7351, 0.5163], ["H", "2a", 0.2414, 0.1211, 0.4547], ["H", "2a", 0.4167, 0.6279, 0.1551], ["H", "2a", 0.231, 0.1701, 0.3247], ["O", "2a", 0.2017, 0.9422, 0.5412], ["O", "2a", 0.1795, 0.6171, 0.8144], ["O", "2a", 0.3247, 0.8037, 0.6663], ["O", "2a", 0.3132, 0.2427, 0.9542], ["O", "2a", 0.4339, 0.2479, 0.1155], ["O", "2a", 0.5566, 0.1678, 0.6717], ["N", "2a", 0.124, 0.1299, 0.6911], ["N", "2a", 0.4627, 0.2104, 0.025], ["Cl", "2a", 0.237, 0.9331, 0.1612]], "relaxed_in": "r²SCAN+rVV10", "starting_structure": "a measured one from the Crystallography Open Database"}, "values": {"sites": {"C1": {"Vzz_1e21_V_per_m2": 3.05, "asymmetry": 0.79}, "C2": {"Vzz_1e21_V_per_m2": 3.01, "asymmetry": 0.18}, "C3": {"Vzz_1e21_V_per_m2": -1.33, "asymmetry": 0.9}, "C4": {"Vzz_1e21_V_per_m2": 2.38, "asymmetry": 0.3}, "C5": {"Vzz_1e21_V_per_m2": 2.2, "asymmetry": 0.55}, "C6": {"Vzz_1e21_V_per_m2": -2.72, "asymmetry": 0.28}, "C7": {"Vzz_1e21_V_per_m2": -3.56, "asymmetry": 0.98}, "C8": {"Vzz_1e21_V_per_m2": 0.94, "asymmetry": 0.45}, "C9": {"Vzz_1e21_V_per_m2": 3.86, "asymmetry": 0.47}, "C10": {"Vzz_1e21_V_per_m2": 3.07, "asymmetry": 0.44}, "C11": {"Vzz_1e21_V_per_m2": 2.81, "asymmetry": 0.54}, "C12": {"Vzz_1e21_V_per_m2": 5.36, "asymmetry": 0.17}, "C13": {"Vzz_1e21_V_per_m2": 0.9, "asymmetry": 0.64}, "H1": {"Vzz_1e21_V_per_m2": 2.74, "asymmetry": 0.04, "isotope": "2H", "quadrupole_coupling_size_MHz": 0.19, "highest_NQR_line_MHz": 0.144}, "H2": {"Vzz_1e21_V_per_m2": 3.17, "asymmetry": 0.22, "isotope": "2H", "quadrupole_coupling_size_MHz": 0.219, "highest_NQR_line_MHz": 0.176}, "H3": {"Vzz_1e21_V_per_m2": 2.71, "asymmetry": 0.03, "isotope": "2H", "quadrupole_coupling_size_MHz": 0.187, "highest_NQR_line_MHz": 0.142}, "H4": {"Vzz_1e21_V_per_m2": 2.91, "asymmetry": 0.06, "isotope": "2H", "quadrupole_coupling_size_MHz": 0.201, "highest_NQR_line_MHz": 0.154}, "H5": {"Vzz_1e21_V_per_m2": 2.72, "asymmetry": 0.08, "isotope": "2H", "quadrupole_coupling_size_MHz": 0.188, "highest_NQR_line_MHz": 0.145}, "H6": {"Vzz_1e21_V_per_m2": 2.77, "asymmetry": 0.03, "isotope": "2H", "quadrupole_coupling_size_MHz": 0.191, "highest_NQR_line_MHz": 0.145}, "H7": {"Vzz_1e21_V_per_m2": 2.7, "asymmetry": 0.05, "isotope": "2H", "quadrupole_coupling_size_MHz": 0.187, "highest_NQR_line_MHz": 0.143}, "H8": {"Vzz_1e21_V_per_m2": 2.8, "asymmetry": 0.03, "isotope": "2H", "quadrupole_coupling_size_MHz": 0.193, "highest_NQR_line_MHz": 0.147}, "H9": {"Vzz_1e21_V_per_m2": 2.66, "asymmetry": 0.05, "isotope": "2H", "quadrupole_coupling_size_MHz": 0.184, "highest_NQR_line_MHz": 0.14}, "H10": {"Vzz_1e21_V_per_m2": 2.99, "asymmetry": 0.14, "isotope": "2H", "quadrupole_coupling_size_MHz": 0.207, "highest_NQR_line_MHz": 0.162}, "H11": {"Vzz_1e21_V_per_m2": 2.77, "asymmetry": 0.03, "isotope": "2H", "quadrupole_coupling_size_MHz": 0.191, "highest_NQR_line_MHz": 0.145}, "H12": {"Vzz_1e21_V_per_m2": 2.67, "asymmetry": 0.06, "isotope": "2H", "quadrupole_coupling_size_MHz": 0.185, "highest_NQR_line_MHz": 0.141}, "H13": {"Vzz_1e21_V_per_m2": 2.68, "asymmetry": 0.02, "isotope": "2H", "quadrupole_coupling_size_MHz": 0.185, "highest_NQR_line_MHz": 0.14}, "H14": {"Vzz_1e21_V_per_m2": 2.83, "asymmetry": 0.04, "isotope": "2H", "quadrupole_coupling_size_MHz": 0.195, "highest_NQR_line_MHz": 0.149}, "H15": {"Vzz_1e21_V_per_m2": 2.76, "asymmetry": 0.03, "isotope": "2H", "quadrupole_coupling_size_MHz": 0.191, "highest_NQR_line_MHz": 0.145}, "O1": {"Vzz_1e21_V_per_m2": -14.5, "asymmetry": 0.04, "isotope": "17O", "quadrupole_coupling_size_MHz": 9.0, "highest_NQR_line_MHz": 2.7}, "O2": {"Vzz_1e21_V_per_m2": 13.9, "asymmetry": 0.44, "isotope": "17O", "quadrupole_coupling_size_MHz": 8.59, "highest_NQR_line_MHz": 2.49}, "O3": {"Vzz_1e21_V_per_m2": 15.3, "asymmetry": 0.35, "isotope": "17O", "quadrupole_coupling_size_MHz": 9.46, "highest_NQR_line_MHz": 2.77}, "O4": {"Vzz_1e21_V_per_m2": -22.2, "asymmetry": 0.66, "isotope": "17O", "quadrupole_coupling_size_MHz": 13.7, "highest_NQR_line_MHz": 3.84}, "O5": {"Vzz_1e21_V_per_m2": -20.0, "asymmetry": 0.99, "isotope": "17O", "quadrupole_coupling_size_MHz": 12.4, "highest_NQR_line_MHz": 3.28}, "O6": {"Vzz_1e21_V_per_m2": -14.4, "asymmetry": 0.37, "isotope": "17O", "quadrupole_coupling_size_MHz": 8.94, "highest_NQR_line_MHz": 2.61}, "N1": {"Vzz_1e21_V_per_m2": -7.86, "asymmetry": 0.35, "isotope": "14N", "quadrupole_coupling_size_MHz": 3.89, "highest_NQR_line_MHz": 3.26}, "N2": {"Vzz_1e21_V_per_m2": -2.15, "asymmetry": 0.47, "isotope": "14N", "quadrupole_coupling_size_MHz": 1.06, "highest_NQR_line_MHz": 0.923}, "Cl": {"Vzz_1e21_V_per_m2": 36.6, "asymmetry": 0.14, "Vzz_axis": "towards a neighbouring C", "isotope": "35Cl", "quadrupole_coupling_size_MHz": 72.4, "highest_NQR_line_MHz": 36.3}}}, "ground_state": {"method": "r²SCAN+rVV10", "program": "dft", "energy_above_hull_meV_per_atom": 309, "magnetic_order": "none"}, "notes_on_the_results": {"notes": ["Among the atoms of Cl, Vzz lies along 2 different directions.", "By Löwdin's projections, Cl's p orbital along the axis of Vzz holds 1.25 electrons, and the two across it 1.93 each on average. These counts move charge from anions to cations, so they compare only between sites with like neighbours, and to about 0.03 electron. In our tests such counts followed large changes of a gradient, but not always those of about 10%.", "Where the asymmetry is near 1, Vzz's sign and axis say little.", "The remaining notes are on the crystal's structure and ground state.", "The crystal's relaxation moved far from the starting structure."]}, "run_times": {"this_property": ["r²SCAN+rVV10 single point with electric field gradients (74 atoms, 72 k-points): 56 s on 16 vCPUs (Intel Xeon).", "r²SCAN+rVV10 single point (74 atoms, 72 k-points): 80 s on 16 vCPUs (Intel Xeon).", "Together these used 36 vCPU-minutes."]}}